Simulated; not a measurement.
{"material": "amorphous BLaO₃ on GaN", "family": "amorphous insulators on GaN and silicon carbide", "design": {"channel": "GaN", "host": "La", "guest": "B", "share": 0.5, "nitrogen": 0}, "what": "one periodic stack of amorphous BLaO₃ and GaN(0001), with two interfaces", "formula": "Ga120La23B23H18N120O78", "method": "Quenched from the melt with the learned potential PET-MAD, and partly relaxed in r²SCAN with the channel's inner planes held. The barriers use this stack's line-up, HSE06 edges for the channel, and dielectric-dependent PBE0 edges for the vibrating glass. The channel is two mirrored halves, whose backs are capped with hydrogen and face each other across a gap.", "check_against_measurements": {"summary": "Barriers for holes were compared with 18 photoemission values from three groups, mostly of simple oxides on GaN. A change of insulator within one group's values was 0.63 eV off, against 1.03 eV for predicting no change, but among the metal oxides alone it was hardly better than predicting no change. Barriers for electrons failed the same check (1.6 eV off, no better than no change), and oxynitrides, the interface's own dipole and the other properties are unchecked.", "properties": {"barrier for holes": {"bar": "missed, with an error in a change of 0.63 eV, where 0.5 was allowed and predicting no change gives 1.03", "least_change_taken_as_resolved": "0.65 eV"}}, "failed": {"barrier for electrons": "an error in a change of 1.63 eV, against a bar of 0.50 and 1.60 for predicting no change"}}, "known_limit": "Against 12 measured cases on GaN and SiC, ten of this method's conduction edges were within about 0.8 eV, as often high as low. MgO's was about 3 eV too low, and that of an oxide of Al and Ti 1.5 eV too high. So a change in the barrier for electrons between insulators was no better than predicting none.", "caveats": ["By our own rule, a cell is partly crystallised if its cations' strongest Bragg peak is over half a perfect crystal's. Glassy ones have 0.15 to 0.4 of it, and some lie between.", "The hybrid's gaps of these glasses can miss those of real films by about 2 eV either way. Silica's is 9.9 eV against a measured 8.9 (Afanas'ev and Stesmans, 2000), and MgO's barriers on GaN are 2.3 eV for holes and 0.1 for electrons, against a measured 1.2 and 2.8 (Supardan and colleagues, 2019)."], "against_photoemission": "This very pair wasn't compared. In the check's La₂O₃ on GaN, the barrier for holes is 0.97 eV below one group's measured value. This design may miss by another amount.", "quench_ps": 13.8, "partly_crystallised": false, "strongest_bragg_peak_of_the_cations": 0.207, "barriers_ev": {"electrons": 2.283, "holes": 1.334}, "r2scan_gap_at_one_k_point_ev": 2.197, "largest_force_left_ev_angstrom": 0.093, "structure_from_learned_potential": {"lattice_angstrom": [[9.567, 5.524, 0.0], [-9.567, 5.524, 0.0], [0.0, 0.0, 46.926]], "sites_fractional": [["Ga", 0.9967, 0.4964, 0.5976], ["Ga", 0.1717, 0.8338, 0.598], ["Ga", 0.9977, 0.998, 0.5929], ["Ga", 0.1706, 0.3436, 0.5965], ["Ga", 0.3338, 0.6674, 0.5989], ["Ga", 0.3253, 0.1682, 0.5985], ["Ga", 0.4923, 0.4991, 0.5968], ["Ga", 0.6682, 0.8287, 0.6017], ["Ga", 0.5063, 0.0061, 0.6009], ["Ga", 0.6631, 0.341, 0.5982], ["Ga", 0.8439, 0.6744, 0.5953], ["Ga", 0.843, 0.1666, 0.5982], ["N", 0.1668, 0.6648, 0.5848], ["N", 0.3386, 0.0047, 0.5856], ["N", 0.1624, 0.1713, 0.5834], ["N", 0.3345, 0.5063, 0.5823], ["N", 0.5029, 0.8363, 0.5869], ["N", 0.4937, 0.3327, 0.5843], ["N", 0.6682, 0.6643, 0.5854], ["N", 0.8264, 0.9941, 0.5838], ["N", 0.6726, 0.1734, 0.5868], ["N", 0.8328, 0.5024, 0.5838], ["N", 0.0088, 0.836, 0.5821], ["N", 0.0017, 0.3347, 0.5832], ["Ga", 0.167, 0.6662, 0.5429], ["Ga", 0.3345, 0.0008, 0.5434], ["Ga", 0.1671, 0.1682, 0.542], ["Ga", 0.3333, 0.5011, 0.5416], ["Ga", 0.5007, 0.8339, 0.544], ["Ga", 0.4991, 0.333, 0.5426], ["Ga", 0.6666, 0.6669, 0.543], ["Ga", 0.8308, 0.9989, 0.5423], ["Ga", 0.6673, 0.1673, 0.5437], ["Ga", 0.8333, 0.4998, 0.5423], ["Ga", 0.0017, 0.8331, 0.5412], ["Ga", 0.0002, 0.3334, 0.5421], ["N", 0.0, 0.5, 0.5289], ["N", 0.1667, 0.8333, 0.5289], ["N", 0.0, 0.0, 0.5289], ["N", 0.1667, 0.3333, 0.5289], ["N", 0.3333, 0.6667, 0.5289], ["N", 0.3333, 0.1667, 0.5289], ["N", 0.5, 0.5, 0.5289], ["N", 0.6667, 0.8333, 0.5289], ["N", 0.5, 0.0, 0.5289], ["N", 0.6667, 0.3333, 0.5289], ["N", 0.8333, 0.6667, 0.5289], ["N", 0.8333, 0.1667, 0.5289], ["Ga", 0.0, 0.5, 0.4872], ["Ga", 0.1667, 0.8333, 0.4872], ["Ga", 0.0, 0.0, 0.4872], ["Ga", 0.1667, 0.3333, 0.4872], ["Ga", 0.3333, 0.6667, 0.4872], ["Ga", 0.3333, 0.1667, 0.4872], ["Ga", 0.5, 0.5, 0.4872], ["Ga", 0.6667, 0.8333, 0.4872], ["Ga", 0.5, 0.0, 0.4872], ["Ga", 0.6667, 0.3333, 0.4872], ["Ga", 0.8333, 0.6667, 0.4872], ["Ga", 0.8333, 0.1667, 0.4872], ["N", 0.1667, 0.6667, 0.4736], ["N", 0.3333, 1.0, 0.4736], ["N", 0.1667, 0.1667, 0.4736], ["N", 0.3333, 0.5, 0.4736], ["N", 0.5, 0.8333, 0.4736], ["N", 0.5, 0.3333, 0.4736], ["N", 0.6667, 0.6667, 0.4736], ["N", 0.8333, 1.0, 0.4736], ["N", 0.6667, 0.1667, 0.4736], ["N", 0.8333, 0.5, 0.4736], ["N", 0.0, 0.8333, 0.4736], ["N", 1.0, 0.3333, 0.4736], ["Ga", 0.1667, 0.6667, 0.4319], ["Ga", 0.3333, 1.0, 0.4319], ["Ga", 0.1667, 0.1667, 0.4319], ["Ga", 0.3333, 0.5, 0.4319], ["Ga", 0.5, 0.8333, 0.4319], ["Ga", 0.5, 0.3333, 0.4319], ["Ga", 0.6667, 0.6667, 0.4319], ["Ga", 0.8333, 1.0, 0.4319], ["Ga", 0.6667, 0.1667, 0.4319], ["Ga", 0.8333, 0.5, 0.4319], ["Ga", 0.0, 0.8333, 0.4319], ["Ga", 1.0, 0.3333, 0.4319], ["N", 0.0, 0.5, 0.4182], ["N", 0.1667, 0.8333, 0.4182], ["N", 0.0, 0.0, 0.4182], ["N", 0.1667, 0.3333, 0.4182], ["N", 0.3333, 0.6667, 0.4182], ["N", 0.3333, 0.1667, 0.4182], ["N", 0.5, 0.5, 0.4182], ["N", 0.6667, 0.8333, 0.4182], ["N", 0.5, 0.0, 0.4182], ["N", 0.6667, 0.3333, 0.4182], ["N", 0.8333, 0.6667, 0.4182], ["N", 0.8333, 0.1667, 0.4182], ["Ga", 0.0, 0.5, 0.3765], ["Ga", 0.1667, 0.8333, 0.3765], ["Ga", 0.0, 0.0, 0.3765], ["Ga", 0.1667, 0.3333, 0.3765], ["Ga", 0.3333, 0.6667, 0.3765], ["Ga", 0.3333, 0.1667, 0.3765], ["Ga", 0.5, 0.5, 0.3765], ["Ga", 0.6667, 0.8333, 0.3765], ["Ga", 0.5, 0.0, 0.3765], ["Ga", 0.6667, 0.3333, 0.3765], ["Ga", 0.8333, 0.6667, 0.3765], ["Ga", 0.8333, 0.1667, 0.3765], ["N", 0.1667, 0.6667, 0.3629], ["N", 0.3333, 1.0, 0.3629], ["N", 0.1667, 0.1667, 0.3629], ["N", 0.3333, 0.5, 0.3629], ["N", 0.5, 0.8333, 0.3629], ["N", 0.5, 0.3333, 0.3629], ["N", 0.6667, 0.6667, 0.3629], ["N", 0.8333, 1.0, 0.3629], ["N", 0.6667, 0.1667, 0.3629], ["N", 0.8333, 0.5, 0.3629], ["N", 0.0, 0.8333, 0.3629], ["N", 1.0, 0.3333, 0.3629], ["H", 0.3333, 1.0, 0.3411], ["H", 0.1667, 0.1667, 0.3411], ["H", 0.3333, 0.5, 0.3411], ["H", 0.5, 0.8333, 0.3411], ["H", 0.6667, 0.6667, 0.3411], ["H", 0.6667, 0.1667, 0.3411], ["H", 0.8333, 0.5, 0.3411], ["H", 0.0, 0.8333, 0.3411], ["H", 1.0, 0.3333, 0.3411], ["Ga", 0.9932, 0.5004, 0.0001], ["Ga", 0.1631, 0.8339, 0.001], ["Ga", 0.0043, 0.9976, 0.9995], ["Ga", 0.166, 0.3339, 0.0009], ["Ga", 0.3274, 0.6598, 0.0004], ["Ga", 0.3381, 0.1705, 1.0], ["Ga", 0.496, 0.4948, 0.0042], ["Ga", 0.6652, 0.8332, 0.0024], ["Ga", 0.496, 0.9977, 0.9995], ["Ga", 0.6677, 0.3303, 0.0014], ["Ga", 0.8267, 0.6614, 0.0009], ["Ga", 0.8299, 0.1554, 0.9986], ["N", 0.1635, 0.666, 0.0132], ["N", 0.3301, 0.0007, 0.0138], ["N", 0.1682, 0.1677, 0.0129], ["N", 0.3297, 0.4981, 0.0153], ["N", 0.4942, 0.8287, 0.0132], ["N", 0.5031, 0.3313, 0.0154], ["N", 0.6627, 0.6651, 0.0143], ["N", 0.8375, 0.9968, 0.0142], ["N", 0.6677, 0.162, 0.0131], ["N", 0.8298, 0.4984, 0.0158], ["N", 0.9938, 0.8281, 0.0139], ["N", 0.9937, 0.33, 0.0119], ["Ga", 0.1661, 0.6665, 0.0552], ["Ga", 0.3333, 0.0006, 0.0553], ["Ga", 0.1672, 0.1668, 0.0551], ["Ga", 0.3324, 0.5, 0.0563], ["Ga", 0.4987, 0.8328, 0.0552], ["Ga", 0.5006, 0.3323, 0.0563], ["Ga", 0.667, 0.6668, 0.0559], ["Ga", 0.8347, 0.0004, 0.0556], ["Ga", 0.6673, 0.1661, 0.055], ["Ga", 0.833, 0.4999, 0.0562], ["Ga", 0.999, 0.8326, 0.0554], ["Ga", 0.9984, 0.3327, 0.0546], ["N", 0.0, 0.5, 0.069], ["N", 0.1667, 0.8333, 0.069], ["N", 0.0, 0.0, 0.069], ["N", 0.1667, 0.3333, 0.069], ["N", 0.3333, 0.6667, 0.069], ["N", 0.3333, 0.1667, 0.069], ["N", 0.5, 0.5, 0.069], ["N", 0.6667, 0.8333, 0.069], ["N", 0.5, 0.0, 0.069], ["N", 0.6667, 0.3333, 0.069], ["N", 0.8333, 0.6667, 0.069], ["N", 0.8333, 0.1667, 0.069], ["Ga", 0.0, 0.5, 0.1107], ["Ga", 0.1667, 0.8333, 0.1107], ["Ga", 0.0, 0.0, 0.1107], ["Ga", 0.1667, 0.3333, 0.1107], ["Ga", 0.3333, 0.6667, 0.1107], ["Ga", 0.3333, 0.1667, 0.1107], ["Ga", 0.5, 0.5, 0.1107], ["Ga", 0.6667, 0.8333, 0.1107], ["Ga", 0.5, 0.0, 0.1107], ["Ga", 0.6667, 0.3333, 0.1107], ["Ga", 0.8333, 0.6667, 0.1107], ["Ga", 0.8333, 0.1667, 0.1107], ["N", 0.1667, 0.6667, 0.1243], ["N", 0.3333, 1.0, 0.1243], ["N", 0.1667, 0.1667, 0.1243], ["N", 0.3333, 0.5, 0.1243], ["N", 0.5, 0.8333, 0.1243], ["N", 0.5, 0.3333, 0.1243], ["N", 0.6667, 0.6667, 0.1243], ["N", 0.8333, 1.0, 0.1243], ["N", 0.6667, 0.1667, 0.1243], ["N", 0.8333, 0.5, 0.1243], ["N", 0.0, 0.8333, 0.1243], ["N", 1.0, 0.3333, 0.1243], ["Ga", 0.1667, 0.6667, 0.166], ["Ga", 0.3333, 1.0, 0.166], ["Ga", 0.1667, 0.1667, 0.166], ["Ga", 0.3333, 0.5, 0.166], ["Ga", 0.5, 0.8333, 0.166], ["Ga", 0.5, 0.3333, 0.166], ["Ga", 0.6667, 0.6667, 0.166], ["Ga", 0.8333, 1.0, 0.166], ["Ga", 0.6667, 0.1667, 0.166], ["Ga", 0.8333, 0.5, 0.166], ["Ga", 0.0, 0.8333, 0.166], ["Ga", 1.0, 0.3333, 0.166], ["N", 0.0, 0.5, 0.1797], ["N", 0.1667, 0.8333, 0.1797], ["N", 0.0, 0.0, 0.1797], ["N", 0.1667, 0.3333, 0.1797], ["N", 0.3333, 0.6667, 0.1797], ["N", 0.3333, 0.1667, 0.1797], ["N", 0.5, 0.5, 0.1797], ["N", 0.6667, 0.8333, 0.1797], ["N", 0.5, 0.0, 0.1797], ["N", 0.6667, 0.3333, 0.1797], ["N", 0.8333, 0.6667, 0.1797], ["N", 0.8333, 0.1667, 0.1797], ["Ga", 0.0, 0.5, 0.2214], ["Ga", 0.1667, 0.8333, 0.2214], ["Ga", 0.0, 0.0, 0.2214], ["Ga", 0.1667, 0.3333, 0.2214], ["Ga", 0.3333, 0.6667, 0.2214], ["Ga", 0.3333, 0.1667, 0.2214], ["Ga", 0.5, 0.5, 0.2214], ["Ga", 0.6667, 0.8333, 0.2214], ["Ga", 0.5, 0.0, 0.2214], ["Ga", 0.6667, 0.3333, 0.2214], ["Ga", 0.8333, 0.6667, 0.2214], ["Ga", 0.8333, 0.1667, 0.2214], ["N", 0.1667, 0.6667, 0.235], ["N", 0.3333, 1.0, 0.235], ["N", 0.1667, 0.1667, 0.235], ["N", 0.3333, 0.5, 0.235], ["N", 0.5, 0.8333, 0.235], ["N", 0.5, 0.3333, 0.235], ["N", 0.6667, 0.6667, 0.235], ["N", 0.8333, 1.0, 0.235], ["N", 0.6667, 0.1667, 0.235], ["N", 0.8333, 0.5, 0.235], ["N", 0.0, 0.8333, 0.235], ["N", 1.0, 0.3333, 0.235], ["H", 0.3333, 1.0, 0.2568], ["H", 0.1667, 0.1667, 0.2568], ["H", 0.3333, 0.5, 0.2568], ["H", 0.5, 0.8333, 0.2568], ["H", 0.6667, 0.6667, 0.2568], ["H", 0.6667, 0.1667, 0.2568], ["H", 0.8333, 0.5, 0.2568], ["H", 0.0, 0.8333, 0.2568], ["H", 1.0, 0.3333, 0.2568], ["B", 0.5902, 0.705, 0.8337], ["B", 0.3595, 0.9164, 0.8116], ["O", 0.2615, 0.4293, 0.7261], ["O", 0.4579, 0.503, 0.6362], ["O", 0.8689, 0.1085, 0.872], ["O", 0.0002, 0.8773, 0.6739], ["O", 0.7792, 0.2059, 0.9051], ["La", 0.4996, 0.5081, 0.7416], ["O", 0.1122, 0.9195, 0.9181], ["O", 0.0973, 0.4113, 0.6923], ["B", 0.1897, 0.0344, 0.8961], ["La", 0.5334, 0.1401, 0.9255], ["O", 0.1702, 0.9463, 0.8696], ["O", 0.1167, 0.1143, 0.8921], ["O", 0.9551, 0.5124, 0.7971], ["O", 0.5196, 0.0185, 0.6414], ["O", 0.6374, 0.7256, 0.8059], ["O", 0.4987, 0.3803, 0.9235], ["O", 0.979, 0.9668, 0.6316], ["La", 0.3121, 0.1683, 0.7827], ["O", 0.6624, 0.7936, 0.6409], ["B", 0.2659, 0.0206, 0.8486], ["O", 0.4701, 0.4708, 0.9653], ["O", 0.2939, 0.1473, 0.838], ["O", 0.8755, 0.9028, 0.7685], ["O", 0.1271, 0.4763, 0.9248], ["La", 0.3677, 0.3293, 0.8796], ["O", 0.3236, 0.8291, 0.6938], ["O", 0.8569, 0.0706, 0.7968], ["La", 0.1093, 0.6296, 0.6684], ["B", 0.1018, 0.9279, 0.9476], ["O", 0.3427, 0.5063, 0.6789], ["O", 0.6539, 0.3713, 0.6373], ["O", 0.0785, 0.3823, 0.7994], ["O", 0.894, 0.3297, 0.8309], ["O", 0.3856, 0.2196, 0.9616], ["B", 0.269, 0.5258, 0.8827], ["O", 0.7476, 0.6322, 0.8944], ["O", 0.1628, 0.3568, 0.9617], ["O", 0.5682, 0.2729, 0.7941], ["La", 0.2099, 0.7323, 0.9217], ["O", 0.7819, 0.1611, 0.7489], ["O", 0.8873, 0.1734, 0.6364], ["O", 0.1829, 0.8243, 0.6372], ["O", 0.7673, 0.6357, 0.7096], ["La", 0.47, 0.8351, 0.8649], ["O", 0.969, 0.4726, 0.636], ["O", 0.838, 0.4891, 0.6867], ["B", 0.6584, 0.1627, 0.7484], ["O", 0.4532, 0.6075, 0.8395], ["O", 0.0744, 0.1361, 0.7752], ["O", 0.5344, 0.0389, 0.7498], ["La", 0.9561, 0.8809, 0.7217], ["O", 0.6665, 0.7929, 0.8559], ["O", 0.8123, 0.6103, 0.8474], ["La", 0.6444, 0.9067, 0.7688], ["O", 0.0441, 0.9976, 0.9605], ["La", 0.2767, 0.8303, 0.7424], ["B", 0.333, 0.5072, 0.6461], ["B", 0.643, 0.3595, 0.7711], ["O", 0.2045, 0.3852, 0.636], ["O", 0.334, 0.6397, 0.639], ["B", 0.7631, 0.135, 0.8803], ["O", 0.2169, 0.0123, 0.7368], ["O", 0.6795, 0.8405, 0.963], ["O", 0.4922, 0.0085, 0.9618], ["B", 0.9556, 0.8518, 0.6466], ["La", 0.539, 0.8517, 0.6708], ["O", 0.1376, 0.5871, 0.7616], ["La", 0.0817, 0.1734, 0.6611], ["La", 0.9974, 0.2176, 0.9184], ["O", 0.3493, 0.9625, 0.8395], ["O", 0.7899, 0.6085, 0.9618], ["La", 0.0231, 0.1827, 0.8336], ["O", 0.2825, 0.6153, 0.9613], ["O", 0.6737, 0.2973, 0.7487], ["B", 0.771, 0.9608, 0.9478], ["B", 0.8186, 0.4984, 0.9601], ["O", 0.9643, 0.9382, 0.8302], ["La", 0.0301, 0.3076, 0.7452], ["B", 0.9377, 0.0345, 0.7809], ["B", 0.8703, 0.5986, 0.7046], ["O", 0.3899, 0.5532, 0.8986], ["O", 0.6447, 0.0946, 0.8638], ["B", 0.726, 0.5527, 0.8703], ["O", 0.153, 0.8528, 0.9619], ["O", 0.955, 0.527, 0.9622], ["B", 0.193, 0.4832, 0.9495], ["O", 0.9411, 0.1017, 0.7094], ["O", 0.0072, 0.6859, 0.7127], ["La", 0.5995, 0.6393, 0.928], ["O", 0.2791, 0.1562, 0.6364], ["O", 0.1865, 0.3901, 0.8721], ["O", 0.6174, 0.4142, 0.8686], ["O", 0.708, 0.3609, 0.962], ["La", 0.8984, 0.8778, 0.8759], ["O", 0.2479, 0.6361, 0.8768], ["O", 0.2317, 0.142, 0.6955], ["La", 0.8554, 0.7226, 0.8029], ["B", 0.2339, 0.4503, 0.6987], ["La", 0.6712, 0.5679, 0.6591], ["B", 0.041, 0.6088, 0.7755], ["La", 0.3288, 0.5779, 0.7969], ["O", 0.678, 0.4958, 0.7707], ["B", 0.4479, 0.3519, 0.9505], ["O", 0.7218, 0.8913, 0.7163], ["O", 0.3684, 0.4079, 0.7815], ["O", 0.4169, 0.8947, 0.9068], ["La", 0.6701, 0.2862, 0.8371], ["La", 0.3185, 0.018, 0.664], ["O", 0.3869, 0.2537, 0.7351], ["B", 0.9771, 0.4087, 0.8092], ["O", 0.4306, 0.8446, 0.8104], ["O", 0.8026, 0.9418, 0.9209], ["O", 0.8303, 0.0954, 0.9599], ["O", 0.2985, 0.9431, 0.7898], ["B", 0.2813, 0.1407, 0.7217], ["O", 0.4566, 0.6937, 0.756], ["O", 0.0303, 0.724, 0.7717], ["O", 0.8819, 0.7152, 0.6357], ["B", 0.7948, 0.0276, 0.7059], ["O", 0.7241, 0.0754, 0.6899], ["O", 0.3348, 0.1219, 0.9008], ["La", 0.7821, 0.2781, 0.66]]}, "structure_after_r2scan": {"lattice_angstrom": [[9.567, 5.524, 0.0], [-9.567, 5.524, 0.0], [0.0, 0.0, 46.926]], "sites_fractional": [["Ga", 0.9967, 0.4963, 0.5979], ["Ga", 0.173, 0.8335, 0.5982], ["Ga", 0.9981, 0.9977, 0.5939], ["Ga", 0.1715, 0.3439, 0.5966], ["Ga", 0.3344, 0.6676, 0.5982], ["Ga", 0.3263, 0.167, 0.5982], ["Ga", 0.4937, 0.4996, 0.5958], ["Ga", 0.6684, 0.8293, 0.6007], ["Ga", 0.5065, 0.0063, 0.6011], ["Ga", 0.6631, 0.3393, 0.5973], ["Ga", 0.8445, 0.6752, 0.5964], ["Ga", 0.8446, 0.1669, 0.5972], ["N", 0.1666, 0.6642, 0.5846], ["N", 0.3392, 0.0038, 0.5853], ["N", 0.1623, 0.1709, 0.5836], ["N", 0.335, 0.5062, 0.5819], ["N", 0.5031, 0.837, 0.5863], ["N", 0.4939, 0.3323, 0.5838], ["N", 0.6699, 0.6647, 0.585], ["N", 0.8284, 0.9941, 0.5834], ["N", 0.6734, 0.1726, 0.5862], ["N", 0.8337, 0.5038, 0.584], ["N", 0.0092, 0.8359, 0.5826], ["N", 0.0037, 0.3366, 0.5829], ["Ga", 0.1667, 0.666, 0.543], ["Ga", 0.3347, 0.0005, 0.5435], ["Ga", 0.1667, 0.1681, 0.5423], ["Ga", 0.3331, 0.501, 0.5415], ["Ga", 0.5007, 0.8343, 0.5439], ["Ga", 0.4988, 0.3328, 0.5425], ["Ga", 0.6673, 0.667, 0.543], ["Ga", 0.8314, 0.9988, 0.5423], ["Ga", 0.6672, 0.1669, 0.5437], ["Ga", 0.8337, 0.5005, 0.5426], ["Ga", 0.0017, 0.8331, 0.5417], ["Ga", 0.0008, 0.334, 0.5422], ["N", 0.0, 0.5, 0.5289], ["N", 0.1667, 0.8333, 0.5289], ["N", 0.0, 0.0, 0.5289], ["N", 0.1667, 0.3333, 0.5289], ["N", 0.3333, 0.6667, 0.5289], ["N", 0.3333, 0.1667, 0.5289], ["N", 0.5, 0.5, 0.5289], ["N", 0.6667, 0.8333, 0.5289], ["N", 0.5, 0.0, 0.5289], ["N", 0.6667, 0.3333, 0.5289], ["N", 0.8333, 0.6667, 0.5289], ["N", 0.8333, 0.1667, 0.5289], ["Ga", 0.0, 0.5, 0.4872], ["Ga", 0.1667, 0.8333, 0.4872], ["Ga", 0.0, 0.0, 0.4872], ["Ga", 0.1667, 0.3333, 0.4872], ["Ga", 0.3333, 0.6667, 0.4872], ["Ga", 0.3333, 0.1667, 0.4872], ["Ga", 0.5, 0.5, 0.4872], ["Ga", 0.6667, 0.8333, 0.4872], ["Ga", 0.5, 0.0, 0.4872], ["Ga", 0.6667, 0.3333, 0.4872], ["Ga", 0.8333, 0.6667, 0.4872], ["Ga", 0.8333, 0.1667, 0.4872], ["N", 0.1667, 0.6667, 0.4736], ["N", 0.3333, 1.0, 0.4736], ["N", 0.1667, 0.1667, 0.4736], ["N", 0.3333, 0.5, 0.4736], ["N", 0.5, 0.8333, 0.4736], ["N", 0.5, 0.3333, 0.4736], ["N", 0.6667, 0.6667, 0.4736], ["N", 0.8333, 1.0, 0.4736], ["N", 0.6667, 0.1667, 0.4736], ["N", 0.8333, 0.5, 0.4736], ["N", 0.0, 0.8333, 0.4736], ["N", 1.0, 0.3333, 0.4736], ["Ga", 0.1667, 0.6667, 0.4319], ["Ga", 0.3333, 1.0, 0.4319], ["Ga", 0.1667, 0.1667, 0.4319], ["Ga", 0.3333, 0.5, 0.4319], ["Ga", 0.5, 0.8333, 0.4319], ["Ga", 0.5, 0.3333, 0.4319], ["Ga", 0.6667, 0.6667, 0.4319], ["Ga", 0.8333, 1.0, 0.4319], ["Ga", 0.6667, 0.1667, 0.4319], ["Ga", 0.8333, 0.5, 0.4319], ["Ga", 0.0, 0.8333, 0.4319], ["Ga", 1.0, 0.3333, 0.4319], ["N", 0.0, 0.5, 0.4182], ["N", 0.1667, 0.8333, 0.4182], ["N", 0.0, 0.0, 0.4182], ["N", 0.1667, 0.3333, 0.4182], ["N", 0.3333, 0.6667, 0.4182], ["N", 0.3333, 0.1667, 0.4182], ["N", 0.5, 0.5, 0.4182], ["N", 0.6667, 0.8333, 0.4182], ["N", 0.5, 0.0, 0.4182], ["N", 0.6667, 0.3333, 0.4182], ["N", 0.8333, 0.6667, 0.4182], ["N", 0.8333, 0.1667, 0.4182], ["Ga", 0.0, 0.5, 0.3765], ["Ga", 0.1667, 0.8333, 0.3765], ["Ga", 0.0, 0.0, 0.3765], ["Ga", 0.1667, 0.3333, 0.3765], ["Ga", 0.3333, 0.6667, 0.3765], ["Ga", 0.3333, 0.1667, 0.3765], ["Ga", 0.5, 0.5, 0.3765], ["Ga", 0.6667, 0.8333, 0.3765], ["Ga", 0.5, 0.0, 0.3765], ["Ga", 0.6667, 0.3333, 0.3765], ["Ga", 0.8333, 0.6667, 0.3765], ["Ga", 0.8333, 0.1667, 0.3765], ["N", 0.1667, 0.6667, 0.3629], ["N", 0.3333, 1.0, 0.3629], ["N", 0.1667, 0.1667, 0.3629], ["N", 0.3333, 0.5, 0.3629], ["N", 0.5, 0.8333, 0.3629], ["N", 0.5, 0.3333, 0.3629], ["N", 0.6667, 0.6667, 0.3629], ["N", 0.8333, 1.0, 0.3629], ["N", 0.6667, 0.1667, 0.3629], ["N", 0.8333, 0.5, 0.3629], ["N", 0.0, 0.8333, 0.3629], ["N", 1.0, 0.3333, 0.3629], ["H", 0.3333, 1.0, 0.3411], ["H", 0.1667, 0.1667, 0.3411], ["H", 0.3333, 0.5, 0.3411], ["H", 0.5, 0.8333, 0.3411], ["H", 0.6667, 0.6667, 0.3411], ["H", 0.6667, 0.1667, 0.3411], ["H", 0.8333, 0.5, 0.3411], ["H", 0.0, 0.8333, 0.3411], ["H", 1.0, 0.3333, 0.3411], ["Ga", 0.9948, 0.5006, 0.0001], ["Ga", 0.1638, 0.8343, 0.0005], ["Ga", 0.0052, 0.9977, 0.9992], ["Ga", 0.1666, 0.3349, 0.0006], ["Ga", 0.329, 0.6611, 0.0], ["Ga", 0.3395, 0.1721, 0.9996], ["Ga", 0.4968, 0.4958, 0.0038], ["Ga", 0.6667, 0.8344, 0.0018], ["Ga", 0.4955, 0.9973, 0.9989], ["Ga", 0.6686, 0.3307, 0.0015], ["Ga", 0.8282, 0.6618, 0.0005], ["Ga", 0.8304, 0.1564, 0.9987], ["N", 0.1648, 0.6667, 0.0131], ["N", 0.3305, 0.0016, 0.0135], ["N", 0.1691, 0.1686, 0.0127], ["N", 0.3306, 0.4988, 0.0152], ["N", 0.4958, 0.8293, 0.0131], ["N", 0.5042, 0.3327, 0.0154], ["N", 0.6644, 0.6661, 0.0139], ["N", 0.8385, 0.9976, 0.0141], ["N", 0.6675, 0.1619, 0.0131], ["N", 0.8313, 0.4992, 0.0157], ["N", 0.9948, 0.8284, 0.0138], ["N", 0.9945, 0.3303, 0.0122], ["Ga", 0.1662, 0.6668, 0.055], ["Ga", 0.3333, 0.0007, 0.055], ["Ga", 0.1673, 0.1669, 0.0548], ["Ga", 0.3325, 0.5001, 0.0561], ["Ga", 0.4989, 0.8329, 0.055], ["Ga", 0.5007, 0.3326, 0.0562], ["Ga", 0.6672, 0.667, 0.0557], ["Ga", 0.8349, 0.0003, 0.0554], ["Ga", 0.6671, 0.1659, 0.0549], ["Ga", 0.8331, 0.5001, 0.0561], ["Ga", 0.999, 0.8326, 0.0553], ["Ga", 0.9985, 0.3327, 0.0546], ["N", 0.0, 0.5, 0.069], ["N", 0.1667, 0.8333, 0.069], ["N", 0.0, 0.0, 0.069], ["N", 0.1667, 0.3333, 0.069], ["N", 0.3333, 0.6667, 0.069], ["N", 0.3333, 0.1667, 0.069], ["N", 0.5, 0.5, 0.069], ["N", 0.6667, 0.8333, 0.069], ["N", 0.5, 0.0, 0.069], ["N", 0.6667, 0.3333, 0.069], ["N", 0.8333, 0.6667, 0.069], ["N", 0.8333, 0.1667, 0.069], ["Ga", 0.0, 0.5, 0.1107], ["Ga", 0.1667, 0.8333, 0.1107], ["Ga", 0.0, 0.0, 0.1107], ["Ga", 0.1667, 0.3333, 0.1107], ["Ga", 0.3333, 0.6667, 0.1107], ["Ga", 0.3333, 0.1667, 0.1107], ["Ga", 0.5, 0.5, 0.1107], ["Ga", 0.6667, 0.8333, 0.1107], ["Ga", 0.5, 0.0, 0.1107], ["Ga", 0.6667, 0.3333, 0.1107], ["Ga", 0.8333, 0.6667, 0.1107], ["Ga", 0.8333, 0.1667, 0.1107], ["N", 0.1667, 0.6667, 0.1243], ["N", 0.3333, 1.0, 0.1243], ["N", 0.1667, 0.1667, 0.1243], ["N", 0.3333, 0.5, 0.1243], ["N", 0.5, 0.8333, 0.1243], ["N", 0.5, 0.3333, 0.1243], ["N", 0.6667, 0.6667, 0.1243], ["N", 0.8333, 1.0, 0.1243], ["N", 0.6667, 0.1667, 0.1243], ["N", 0.8333, 0.5, 0.1243], ["N", 0.0, 0.8333, 0.1243], ["N", 1.0, 0.3333, 0.1243], ["Ga", 0.1667, 0.6667, 0.166], ["Ga", 0.3333, 1.0, 0.166], ["Ga", 0.1667, 0.1667, 0.166], ["Ga", 0.3333, 0.5, 0.166], ["Ga", 0.5, 0.8333, 0.166], ["Ga", 0.5, 0.3333, 0.166], ["Ga", 0.6667, 0.6667, 0.166], ["Ga", 0.8333, 1.0, 0.166], ["Ga", 0.6667, 0.1667, 0.166], ["Ga", 0.8333, 0.5, 0.166], ["Ga", 0.0, 0.8333, 0.166], ["Ga", 1.0, 0.3333, 0.166], ["N", 0.0, 0.5, 0.1797], ["N", 0.1667, 0.8333, 0.1797], ["N", 0.0, 0.0, 0.1797], ["N", 0.1667, 0.3333, 0.1797], ["N", 0.3333, 0.6667, 0.1797], ["N", 0.3333, 0.1667, 0.1797], ["N", 0.5, 0.5, 0.1797], ["N", 0.6667, 0.8333, 0.1797], ["N", 0.5, 0.0, 0.1797], ["N", 0.6667, 0.3333, 0.1797], ["N", 0.8333, 0.6667, 0.1797], ["N", 0.8333, 0.1667, 0.1797], ["Ga", 0.0, 0.5, 0.2214], ["Ga", 0.1667, 0.8333, 0.2214], ["Ga", 0.0, 0.0, 0.2214], ["Ga", 0.1667, 0.3333, 0.2214], ["Ga", 0.3333, 0.6667, 0.2214], ["Ga", 0.3333, 0.1667, 0.2214], ["Ga", 0.5, 0.5, 0.2214], ["Ga", 0.6667, 0.8333, 0.2214], ["Ga", 0.5, 0.0, 0.2214], ["Ga", 0.6667, 0.3333, 0.2214], ["Ga", 0.8333, 0.6667, 0.2214], ["Ga", 0.8333, 0.1667, 0.2214], ["N", 0.1667, 0.6667, 0.235], ["N", 0.3333, 1.0, 0.235], ["N", 0.1667, 0.1667, 0.235], ["N", 0.3333, 0.5, 0.235], ["N", 0.5, 0.8333, 0.235], ["N", 0.5, 0.3333, 0.235], ["N", 0.6667, 0.6667, 0.235], ["N", 0.8333, 1.0, 0.235], ["N", 0.6667, 0.1667, 0.235], ["N", 0.8333, 0.5, 0.235], ["N", 0.0, 0.8333, 0.235], ["N", 1.0, 0.3333, 0.235], ["H", 0.3333, 1.0, 0.2568], ["H", 0.1667, 0.1667, 0.2568], ["H", 0.3333, 0.5, 0.2568], ["H", 0.5, 0.8333, 0.2568], ["H", 0.6667, 0.6667, 0.2568], ["H", 0.6667, 0.1667, 0.2568], ["H", 0.8333, 0.5, 0.2568], ["H", 0.0, 0.8333, 0.2568], ["H", 1.0, 0.3333, 0.2568], ["B", 0.6084, 0.7412, 0.8315], ["B", 0.3668, 0.9398, 0.8088], ["O", 0.2833, 0.4617, 0.7263], ["O", 0.4607, 0.5041, 0.6348], ["O", 0.8877, 0.1374, 0.8708], ["O", 0.0206, 0.8834, 0.6742], ["O", 0.7837, 0.2185, 0.9041], ["La", 0.5219, 0.5342, 0.7402], ["O", 0.1141, 0.9221, 0.918], ["O", 0.1103, 0.4022, 0.6916], ["B", 0.1937, 0.0407, 0.8971], ["La", 0.5396, 0.145, 0.9259], ["O", 0.1714, 0.9581, 0.8697], ["O", 0.1243, 0.1267, 0.8943], ["O", 0.9838, 0.5498, 0.795], ["O", 0.5222, 0.0203, 0.6414], ["O", 0.6594, 0.7536, 0.8042], ["O", 0.5109, 0.3847, 0.9239], ["O", 0.9778, 0.9642, 0.6325], ["La", 0.3468, 0.207, 0.7837], ["O", 0.6611, 0.7973, 0.6393], ["B", 0.2637, 0.0288, 0.8479], ["O", 0.4748, 0.475, 0.9649], ["O", 0.2988, 0.1592, 0.8382], ["O", 0.9003, 0.921, 0.7682], ["O", 0.141, 0.4828, 0.9234], ["La", 0.3752, 0.3313, 0.8803], ["O", 0.3312, 0.8277, 0.6924], ["O", 0.8902, 0.103, 0.793], ["La", 0.1143, 0.6261, 0.6683], ["B", 0.1011, 0.9266, 0.9474], ["O", 0.3568, 0.5189, 0.6779], ["O", 0.6508, 0.3612, 0.636], ["O", 0.1002, 0.4101, 0.7935], ["O", 0.9333, 0.368, 0.8284], ["O", 0.3905, 0.2233, 0.9616], ["B", 0.2951, 0.5436, 0.8796], ["O", 0.7606, 0.6562, 0.8923], ["O", 0.1639, 0.3611, 0.9616], ["O", 0.6038, 0.3074, 0.7947], ["La", 0.2293, 0.7445, 0.9205], ["O", 0.8106, 0.1965, 0.7458], ["O", 0.8919, 0.1758, 0.6349], ["O", 0.1837, 0.819, 0.637], ["O", 0.7567, 0.6236, 0.7081], ["La", 0.4814, 0.8631, 0.8612], ["O", 0.9686, 0.4729, 0.6363], ["O", 0.8015, 0.4553, 0.6871], ["B", 0.6876, 0.1968, 0.7469], ["O", 0.4685, 0.6552, 0.8369], ["O", 0.1075, 0.1465, 0.7759], ["O", 0.5651, 0.0705, 0.7473], ["La", 0.9663, 0.8577, 0.7233], ["O", 0.6852, 0.8271, 0.8537], ["O", 0.8225, 0.6107, 0.8464], ["La", 0.6754, 0.9344, 0.7674], ["O", 0.0417, 0.995, 0.9603], ["La", 0.3314, 0.8709, 0.7413], ["B", 0.338, 0.51, 0.6454], ["B", 0.6724, 0.3922, 0.771], ["O", 0.2092, 0.3861, 0.6358], ["O", 0.3357, 0.6399, 0.6378], ["B", 0.777, 0.1586, 0.8782], ["O", 0.2453, 0.0246, 0.726], ["O", 0.6844, 0.8438, 0.9624], ["O", 0.4878, 0.0003, 0.9612], ["B", 0.9606, 0.8516, 0.6478], ["La", 0.5428, 0.8487, 0.67], ["O", 0.183, 0.6544, 0.7641], ["La", 0.0851, 0.1755, 0.6616], ["La", 0.9973, 0.2248, 0.9193], ["O", 0.3341, 0.9601, 0.8372], ["O", 0.7964, 0.6089, 0.9614], ["La", 0.0453, 0.214, 0.8318], ["O", 0.289, 0.6202, 0.9609], ["O", 0.6964, 0.3278, 0.7483], ["B", 0.7721, 0.9662, 0.9475], ["B", 0.8215, 0.4962, 0.9602], ["O", 0.9764, 0.9617, 0.8297], ["La", 0.0517, 0.298, 0.7434], ["B", 0.968, 0.0513, 0.7807], ["B", 0.8495, 0.5719, 0.7035], ["O", 0.4096, 0.5636, 0.8968], ["O", 0.6669, 0.1265, 0.86], ["B", 0.7338, 0.5696, 0.8695], ["O", 0.1518, 0.8503, 0.9614], ["O", 0.9558, 0.5194, 0.962], ["B", 0.1998, 0.4885, 0.9489], ["O", 0.9579, 0.0924, 0.71], ["O", 0.9883, 0.654, 0.7098], ["La", 0.6091, 0.6443, 0.9274], ["O", 0.2802, 0.1498, 0.6356], ["O", 0.2176, 0.4134, 0.8663], ["O", 0.62, 0.4347, 0.8684], ["O", 0.7081, 0.36, 0.9622], ["La", 0.9085, 0.9037, 0.8754], ["O", 0.2698, 0.6529, 0.8765], ["O", 0.2652, 0.1922, 0.6925], ["La", 0.8726, 0.7437, 0.8032], ["B", 0.2504, 0.4609, 0.6983], ["La", 0.6623, 0.5486, 0.6589], ["B", 0.0666, 0.6523, 0.7738], ["La", 0.3479, 0.6089, 0.7936], ["O", 0.7039, 0.5275, 0.7703], ["B", 0.4559, 0.3562, 0.9506], ["O", 0.7366, 0.8868, 0.7173], ["O", 0.3969, 0.4393, 0.781], ["O", 0.4309, 0.9115, 0.9048], ["La", 0.7156, 0.3394, 0.8368], ["La", 0.3092, 0.013, 0.6658], ["O", 0.3986, 0.272, 0.7354], ["B", 0.0074, 0.4436, 0.8054], ["O", 0.4467, 0.8775, 0.8065], ["O", 0.8031, 0.9523, 0.9202], ["O", 0.83, 0.1004, 0.9598], ["O", 0.3149, 0.9776, 0.787], ["B", 0.3032, 0.1664, 0.7182], ["O", 0.4821, 0.7282, 0.7537], ["O", 0.0299, 0.7488, 0.7669], ["O", 0.8798, 0.7142, 0.6374], ["B", 0.8126, 0.0186, 0.7054], ["O", 0.7462, 0.0672, 0.6882], ["O", 0.339, 0.1244, 0.9019], ["La", 0.7747, 0.2632, 0.6592]]}, "definitions": "The barrier for holes is the channel's valence edge less the insulator's, and that for electrons is the insulator's conduction edge less the channel's. By our own rule, the glass's valence edge passes over one filled level for every 20 anions, which in oxides usually puts it 0.2 to 0.7 eV under the highest, and with nitrogen can put it further. Its conduction edge passes over up to as many empty levels that are spread over fewer than ten atoms.", "run_times": ["r²SCAN and HSE06 on the channel's crystal (4 atoms): 11 s on 16 vCPUs (Intel Xeon).", "melt, quench and vibrations of the glass with PET-MAD, 6 runs (105 atoms): 2,543 to 3,599 s each on 4 vCPUs (AMD EPYC).", "r²SCAN relaxation of the glass in the DFT code, 6 runs (105 atoms): 509 to 1,582 s each on 16 vCPUs (AMD EPYC, Intel Xeon).", "levels of the glass in the DFT code, once with HSE06 and twice with dielectric-dependent PBE0, 6 runs (105 atoms): 310 to 677 s each on 16 vCPUs (AMD EPYC, Intel Xeon).", "melt and quench of the insulator on the channel with PET-MAD, 10 runs (292 atoms): 1,561 to 2,858 s each on 16 vCPUs (AMD EPYC).", "r²SCAN relaxation of the stack in the DFT code, 10 runs (382 atoms): 406 to 1,367 s each on 16 vCPUs (AMD EPYC, Intel Xeon)."]}